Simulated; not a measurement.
{"guest": "Ti", "face": "Mo(110)", "about": "Ti in place of Mo, from the face inwards. That bears on whether it gathers at the face of a growing film of Mo, or is buried in it. The face was cut from the crystal with a = 3.15 Å.", "method": "Plane-wave PAW DFT in VASP 6.6.1, with its usual datasets at 450 eV. rev-vdW-DF2 made the structures, from the proposals of the learned potential PET-MAD. RPBE, BEEF-vdW and r²SCAN+rVV10 are single points on those, with all lengths scaled to each one's own lattice. The face is an ideal one, in a small cell with no other defect, and energies are electronic unless they say otherwise. The slab is Mo48, 11.1 Å thick with its lowest 16 atoms held, in a cell of 0.56 nm² by 24.6 Å. Its k-mesh is 3×3 for structures and 5×5 for energies, which are extrapolated from a Gaussian smearing of 0.2 eV, and have a dipole correction. The slab's runs have no spin, and each state was tested for a magnet from one start in rev-vdW-DF2. Against rev-vdW-DF2's, lengths are +0.9% in RPBE, +0.6% in BEEF-vdW, +0.0% in r²SCAN+rVV10. The guest is counted from solid Ti, and the atom that it replaces from solid Mo.", "search": "One Mo atom was replaced in each of 3 of its planes. At each site, PET-MAD relaxed 32 starts up to 1.5 Å off the site, and DFT the lowest one or two that stayed within 2.4 Å of it and left the other atoms on theirs. Any structure in which whole planes of the film had slid was set aside, even if lower, since these values are for the unfaulted film. The guest may be lower between the atoms, on top of the face, or where a neighbour has filled the site, none of which is sought here, and nor is any barrier.", "known_errors": ["Our check against measurements, mostly quoted ones, had only lone atoms in pure metals, with no halogen and only two on a lattice site. It added the interstitials' zero-point energies. For the deepest H's energy against the enthalpy of solution in the bulk, in 14 cases (H), rev-vdW-DF2 was off by a mean 0.11 eV (24% of their mean size), and by 21% in the changes between them, which met our mark. The first figure is 42% in RPBE, 52% in BEEF-vdW and 23% in r²SCAN+rVV10. For the face's state against the deepest, beside the enthalpy of segregation, in 15 cases (C, S, Si and H), rev-vdW-DF2 was off by a mean 0.29 eV (23% of their mean size), and by 56% in the changes between them, which missed our mark. The first figure is 25% in RPBE, 25% in BEEF-vdW and 30% in r²SCAN+rVV10. Those on a lattice site were off by 0.70 eV (50%) and 0.75 eV (79%), against measurements that we had marked beforehand as weak.", "In random samples, the differences between a case's states and tops moved by a mean 0.01 eV (1% of their mean size) and at most 0.10 eV, in 174 cases, with two more k-points each way in rev-vdW-DF2. Lone atoms' formation energies then moved by a mean 0.01 eV (1% of their mean size) and at most 0.14 eV, in 171 cases. The Bader charges' grid wasn't tested.", "Our DFT code, a second code with its own datasets, differed on the energies between states and tops by a mean 0.02 eV (1% of their mean size) and at most 0.14 eV, in 122 cases, and in r²SCAN+rVV10 by a mean 0.02 eV (1% of their mean size) and at most 0.15 eV, in 122 cases. It didn't repeat the formation energies.", "On lattice sites, a larger slab moved those differences in rev-vdW-DF2 by a mean 0.11 eV (13% of their mean size) and at most 0.53 eV, in 18 cases, and the formation energies by a mean 0.09 eV (5% of their mean size) and at most 0.59 eV, in 20 cases.", "Between the atoms, a larger slab moved those differences in rev-vdW-DF2 by a mean 0.08 eV (4% of their mean size) and at most 0.37 eV, in 9 cases, and the formation energies by a mean 0.05 eV (4% of their mean size) and at most 0.20 eV, in 9 cases.", "With three times the starts, on the same potential, 1 of 119 states and 1 of 15 tops were new or over 0.05 eV lower."], "sites": [{"site_under_the_outermost_atoms_Å": 0.0, "the_guest_lies": "in the site", "formation_energy_eV": {"rev-vdW-DF2": -1.01, "RPBE": -0.91, "BEEF-vdW": -0.95, "r²SCAN+rVV10": -1.03, "range": "0.12 eV, 12% of their mean size", "signs": "agree"}, "energy_over_that_at_4.4_Å_eV": {"rev-vdW-DF2": -0.09, "RPBE": -0.06, "BEEF-vdW": -0.08, "r²SCAN+rVV10": -0.1, "range": "0.04 eV, of values near zero", "signs": "agree"}, "in_rev-vdW-DF2": {"move_off_the_site_Å": 0.08, "height_over_the_clean_face's_outermost_atoms_Å": 0.07, "nearest_neighbours_Å": {"Mo": [2.72, 2.72, 2.77, 2.77, 2.77, 2.77, 3.12, 3.12, 3.14, 3.14]}, "bader_charge_e": 0.93, "largest_move_of_a_film_atom_Å": 0.05, "it_and_its_neighbours_Å": "Ti 0.00 0.00 0.07; Mo 1.29 -0.91 -2.14; Mo -1.29 0.91 -2.14; Mo 2.61 0.94 -0.01; Mo -0.01 -2.77 -0.01; Mo 0.01 2.77 -0.01; Mo -2.61 -0.94 -0.01; Mo 1.28 1.81 -2.12; Mo -1.28 -1.81 -2.12; Mo 2.56 -1.81 -0.01; Mo -2.56 1.81 -0.01"}}, {"site_under_the_outermost_atoms_Å": 2.1, "the_guest_lies": "in the site", "formation_energy_eV": {"rev-vdW-DF2": -0.92, "RPBE": -0.85, "BEEF-vdW": -0.88, "r²SCAN+rVV10": -0.93, "range": "0.08 eV, 9% of their mean size", "signs": "agree"}, "energy_over_that_at_4.4_Å_eV": {"rev-vdW-DF2": -0.01, "RPBE": 0.0, "BEEF-vdW": -0.01, "r²SCAN+rVV10": 0.0, "range": "0.01 eV, of values near zero", "signs": "too near zero to tell"}, "in_rev-vdW-DF2": {"move_off_the_site_Å": 0.02, "height_over_the_clean_face's_outermost_atoms_Å": -2.15, "nearest_neighbours_Å": {"Mo": [2.67, 2.68, 2.73, 2.73, 2.73, 2.73, 2.73, 2.73, 3.06, 3.06, 3.14, 3.15, 3.15, 3.15]}, "bader_charge_e": 1.04, "largest_move_of_a_film_atom_Å": 0.04, "it_and_its_neighbours_Å": "Ti 0.00 0.00 -2.15; Mo 1.30 -0.92 0.00; Mo -1.30 0.92 0.00; Mo -1.29 0.91 -4.38; Mo 1.29 -0.91 -4.38; Mo 0.00 2.73 -2.13; Mo 2.58 0.92 -2.13; Mo 0.00 -2.73 -2.13; Mo -2.58 -0.92 -2.13; Mo -1.28 -1.80 -0.03; Mo 1.27 1.80 -0.03; Mo 1.29 1.82 -4.37; Mo -1.29 -1.82 -4.37; Mo -2.57 1.82 -2.13; Mo 2.57 -1.82 -2.13"}}, {"site_under_the_outermost_atoms_Å": 4.4, "the_guest_lies": "in the site", "formation_energy_eV": {"rev-vdW-DF2": -0.91, "RPBE": -0.85, "BEEF-vdW": -0.87, "r²SCAN+rVV10": -0.93, "range": "0.08 eV, 9% of their mean size", "signs": "agree"}, "in_rev-vdW-DF2": {"move_off_the_site_Å": 0.01, "height_over_the_clean_face's_outermost_atoms_Å": -4.38, "nearest_neighbours_Å": {"Mo": [2.73, 2.73, 2.74, 2.74, 2.74, 2.74, 2.75, 2.75, 3.13, 3.13, 3.15, 3.15, 3.15, 3.15]}, "bader_charge_e": 1.05, "largest_move_of_a_film_atom_Å": 0.02, "it_and_its_neighbours_Å": "Ti 0.00 0.00 -4.38; Mo 1.29 -0.91 -6.60; Mo -1.29 0.91 -6.60; Mo 2.58 0.92 -4.37; Mo 0.00 -2.74 -4.37; Mo 0.00 2.74 -4.37; Mo -2.58 -0.92 -4.37; Mo 1.29 -0.91 -2.13; Mo -1.29 0.91 -2.13; Mo 1.28 1.81 -6.59; Mo -1.28 -1.81 -6.59; Mo 2.57 -1.82 -4.37; Mo -2.57 1.82 -4.37; Mo -1.28 -1.82 -2.14; Mo 1.28 1.82 -2.14"}}], "run_times": ["rev-vdW-DF2 single points on a crystal at several volumes in VASP, 2 runs (1 to 2 atoms): 353 to 539 s each on 16 vCPUs (AMD EPYC).", "RPBE single points on a crystal at several volumes in VASP, 2 runs (1 to 2 atoms): 25 to 63 s each on 16 vCPUs (AMD EPYC).", "BEEF-vdW single points on a crystal at several volumes in VASP, 2 runs (1 to 2 atoms): 420 to 542 s each on 16 vCPUs (AMD EPYC).", "r²SCAN+rVV10 single points on a crystal at several volumes in VASP, 2 runs (1 to 2 atoms): 94 to 160 s each on 16 vCPUs (AMD EPYC).", "a search with the learned potential PET-MAD, 4 runs (48 atoms): 31 to 51 s each on 16 vCPUs (AMD EPYC, Intel Xeon).", "rev-vdW-DF2 relaxation of a slab in VASP, with the learned potential PET-MAD choosing the steps, 5 runs (48 atoms): 748 to 1,050 s each on 16 vCPUs (AMD EPYC).", "rev-vdW-DF2 single point on a slab in VASP, with Bader's charges by critic2, 4 runs (48 atoms): 853 to 1,016 s each on 16 vCPUs (AMD EPYC).", "RPBE, BEEF-vdW and r²SCAN+rVV10 single points on a slab in VASP, 4 runs (48 atoms): 2,922 to 4,254 s each on 16 vCPUs (AMD EPYC).", "rev-vdW-DF2 test for spin in VASP, 4 runs (48 atoms): 1,898 to 8,731 s each on 16 vCPUs (AMD EPYC, Intel Xeon)."]}